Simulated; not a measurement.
{"formula": "SrCaCdBiAs", "space_group": "Cmc2_1", "property": "effective masses", "method": {"name": "r²SCAN+rVV10 without spin–orbit coupling or phonons, as the bare bands' conductivity masses, averaged over each edge's carriers at 300 K", "program": "The DFT code and BoltzTraP2 26.3.1"}, "notes": ["A carrier's mass is the harmonic mean over directions.", "The distance to the next band is the least at one k-point, among the states within 0.1 eV of the edge.", "Spin–orbit coupling on its heavy atoms can change the masses markedly.", "The remaining notes are on the crystal's structure and ground state.", "The ground state's two gaps alone don't show whether spin–orbit coupling has inverted the bands.", "Without spin–orbit coupling, the gap in r²SCAN+rVV10 of a compound of Pb, Bi or Po can be far wider than the real one, as it is in PbTe and Bi₂Te₃.", "With spin–orbit coupling a gap in r²SCAN+rVV10 is usually too narrow, unless the bands are inverted, so it needn't be nearer the real one than the gap without."], "caution": "Some of these results are doubtful; see the notes after them.", "values": {"electron_mass_mₑ": 0.24, "electron_masses_by_direction_mₑ": {"along a": 0.15, "along c": 0.33, "along b": 0.39}, "electron_density_of_states_mass_mₑ": 0.26, "effective_density_of_conduction_states_at_300_K_per_cm3": 3.3e+18, "conduction_bottom_at": "Γ", "distance_to_the_next_conduction_band_eV": 0.23, "hole_mass_mₑ": 0.19, "hole_masses_by_direction_mₑ": {"along a": 0.085, "along b": 0.4, "along c": 0.71}, "hole_density_of_states_mass_mₑ": 0.26, "effective_density_of_valence_states_at_300_K_per_cm3": 3.4e+18, "valence_top_at": "Γ", "distance_to_the_next_valence_band_eV": 0.17}, "structure": {"cell": {"a": 4.53, "b": 18.094, "c": 7.138}, "sites": [["Sr", "4a", 0, 0.1868, 0], ["Ca", "4a", 0, 0.0203, 0.2969], ["Cd", "4a", 0, 0.4073, 0.1361], ["Bi", "4a", 0, 0.1754, 0.5054], ["As", "4a", 0, 0.4433, 0.5135]], "relaxed_in": "r²SCAN+rVV10", "starting_structure": "a calculated one from the Open Quantum Materials Database"}, "ground_state": {"method": "r²SCAN+rVV10", "program": "dft", "energy_above_hull_meV_per_atom": 0, "magnetic_order": "none"}, "notes_on_the_results": {"notes": ["Spin–orbit coupling may invert these bands, which would make these masses false."], "on_the_method": {"known_error": "Spin–orbit coupling takes much of this crystal's gap, so these masses can be far off, which our tests don't cover."}}, "run_times": {"this_property": ["r²SCAN+rVV10 single point with band energies, 6 runs (10 atoms, 120 k-points): from 15 s (bands at 40 k-points) to 47 s (bands at 195 k-points) on 16 vCPUs (Intel Xeon), summing to 3.3 min.", "BoltzTraP2, band interpolation and Boltzmann transport (10 atoms, 5 bands, 574 irreducible k-points): 15 s on 4 vCPUs (AMD EPYC).", "Together these used 53 vCPU-minutes."]}}